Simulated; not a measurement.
{"formula": "NbNiAu", "space_group": "C2/m", "property": "electric field gradients and quadrupole couplings", "method": {"name": "r²SCAN", "program": "our DFT code", "known_error": "These runs use's own PAW data, which differ from the ground state's."}, "notes": ["The gradients are for atoms at rest. Vzz is the tensor's principal value of largest size. A coupling is the size of eQVzz/h, for the isotope's tabulated quadrupole moment Q (Stone, IAEA, INDC(NDS)-0833, 2021).", "Spin–orbit coupling is left out, which can move the gradients at and beside Au. In our tests it moved some heavy elements' by next to nothing, and Bi's in Bi₂Se₃ by over half."], "caution": "Some of these results are doubtful; see the notes after them.", "values": {"sites": {"Nb": {"Vzz_1e21_V_per_m2": 1.17, "asymmetry": 0.68, "isotope": "93Nb", "quadrupole_coupling_size_MHz": 9.06, "highest_NQR_line_MHz": 1.45}, "Ni": {"Vzz_1e21_V_per_m2": 2.48, "asymmetry": 0.34, "isotope": "61Ni", "quadrupole_coupling_size_MHz": 9.71, "highest_NQR_line_MHz": 4.95}, "Au": {"Vzz_1e21_V_per_m2": 3.55, "asymmetry": 0.63, "Vzz_axis": "at 80° to its shortest bond (to Ni)", "isotope": "197Au", "quadrupole_coupling_size_MHz": 47.0, "highest_NQR_line_MHz": 25.0}}}, "structure": {"cell": {"a": 9.139, "b": 2.857, "c": 7.629, "beta": 114.87}, "sites": [["Nb", "4i", 0.0049, 0, 0.2799], ["Ni", "4i", 0.3292, 0, 0.4229], ["Au", "4i", 0.3316, 0, 0.905]], "relaxed_in": "r²SCAN", "starting_structure": "a calculated one from the Alexandria database"}, "ground_state": {"method": "r²SCAN", "program": "our DFT code", "energy_above_hull_meV_per_atom": 45, "magnetic_order": "none"}, "notes_on_the_results": {"notes": ["By Löwdin's projections in our DFT code, Au's d orbitals hold 9.57 electrons, and dxy + dx²−y² − (dxz + dyz)/2 − dz² is +0.04, with z along the axis of Vzz. These counts move charge from anions to cations, so they compare only between sites with like neighbours, and to about 0.03 electron. A positive imbalance makes Vzz more positive, but uneven p orbitals, which aren't counted, often outweigh it.", "The gradient at Au is less sure than the known error says. Those of linear gold(I) were 11 to 38% too small, and those of square-planar gold(III) up to 1.9 mm/s off, most of all where the measured one is near zero.", "The gradient at Ni is less sure than the known error says. In our repeats of gradients over 0.3 × 10²¹ V/m² that passed our other checks, our DFT code's and VASP's sizes differed by over a quarter at 17 of 48 sites of Ni, against 4% of the sites of most other elements.", "At Nb and Ni, a coarser mesh of k-points may change the gradient by up to a quarter, or by 0.04 × 10²¹ V/m² where it is small."]}, "run_times": {"this_property": ["Our DFT code, r²SCAN single point with electric field gradients (6 atoms, 4,500 k-points): 24 s on 16 vCPUs (Intel Xeon).", "Our DFT code, r²SCAN single point with electric field gradients on a coarser k-mesh as a check (6 atoms, 2,100 k-points): 85 s on 4 vCPUs (Intel Xeon).", "Our DFT code, r²SCAN single point (6 atoms, 972 k-points): 61 s on 4 vCPUs (Intel Xeon).", "Together these used 16 vCPU-minutes."]}}